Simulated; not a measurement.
{"property": "segregation of a dopant, solute or vacancy to a planar fault", "host": "Cu", "host_structure": "fcc", "fault": "extrinsic stacking fault on (1 1 1)", "guest": "As on a site of Cu", "series": ["Guests on sites of Cu at the extrinsic stacking fault on (1 1 1) in fcc Cu"], "definition": "A segregation energy is that of the cell with the guest at a site, less that with it at the reference, 12.4 Å from the fault's middle. A negative one means that the fault binds the guest.", "method": "r²SCAN, with plane waves and PAW, in a fixed periodic cell of 156 sites, in which the faults lie 27 Å apart and the guest 8.8 Å from its images. The learned potential PET-MAD, which knows no charge, relaxed 15 starts, with the guest or its neighbours pushed off each site. r²SCAN relaxed every atom, from each ideal site, keeping each start's symmetry. The plane waves faded out smoothly about a cutoff of 450 eV, with Gaussian smearing of 0.2 eV, and energies are taken to zero width. It was relaxed on 4×4×1 k-points, and its energy is on 7×7×2. The DFT code's search for lower electronic states ran on each final structure, on the coarser mesh, and included magnetic ones. PBEsol and RPBE repeated the main sites as single points on r²SCAN's structures, at 360 and 360 eV. The structures were scaled by 0.997 for PBEsol and 1.027 for RPBE, which brings the pure host to that functional's own volume. There is no spin–orbit coupling, and no vibration or temperature. Neighbours are listed out to 3.08 Å, or to 1.22 times the nearest one's distance if that is more.", "known_errors": "No segregation energy has been checked directly. The changes that they imply in an intrinsic fault's energy missed their check against four measured alloys of Cu and Ag, with 5 to 10% of solute: all fell, as measured, but the median error was 75% (8 mJ/m²), and the three of Cu fell too far. Wider or longer cells, or denser k-meshes, moved the energies of ten substitutional solutes in nonmagnetic elemental metals by 0.005 eV (5%) on average, and at most by 0.02. Larger cells weren't tried in compounds. A search with three times the starts and no symmetry changed one of 13 cases drawn at random, none of them an interstitial, by over 0.01 eV. That was Ni in TiN, by 0.06, which can leave its site in several directions. A metal's expansion is an estimate, corrected by the finer mesh's stress and a guessed stiffness, and can differ by 0.05 Å from its relaxed structure's.", "segregation_energy_on_the_site_nearest_the_fault's_middle_eV": {"r2SCAN": -0.132, "PBEsol": -0.138, "RPBE": -0.096}, "agreement": "The methods agree on the sign. They span 0.042, or 34% of their mean size.", "sites": [{"height_ang": 0.0, "segregation_energy_eV": {"r2SCAN": -0.132, "PBEsol": -0.138, "RPBE": -0.096}, "r2SCAN": {"without_the_guest": {"stacking": "cubic", "neighbours_ang": "12 Cu at 2.529", "bader_charge_e": 0.0}, "neighbours_ang": "6 Cu at 2.560, 6 Cu at 2.573", "move_off_the_site_ang": 0.0, "bader_charge_e": -0.38, "segregation_on_the_coarser_mesh_eV": -0.125}}, {"height_ang": -2.07, "segregation_energy_eV": {"r2SCAN": -0.098, "PBEsol": -0.097, "RPBE": -0.073}, "r2SCAN": {"without_the_guest": {"stacking": "hexagonal", "neighbours_ang": "12 Cu at 2.530", "bader_charge_e": 0.0}, "neighbours_ang": "9 Cu at 2.564, 3 Cu at 2.572", "move_off_the_site_ang": 0.0, "bader_charge_e": -0.38, "segregation_on_the_coarser_mesh_eV": -0.084}}, {"height_ang": -4.14, "segregation_energy_eV": {"r2SCAN": -0.071}, "r2SCAN": {"without_the_guest": {"stacking": "cubic", "neighbours_ang": "9 Cu at 2.528, 3 Cu at 2.532", "bader_charge_e": 0.0}, "neighbours_ang": "6 Cu at 2.561, 3 Cu at 2.570, 3 Cu at 2.577", "move_off_the_site_ang": 0.01, "bader_charge_e": -0.38, "segregation_on_the_coarser_mesh_eV": -0.062}}, {"height_ang": -10.33, "segregation_energy_eV": {"r2SCAN": 0.0}, "r2SCAN": {"without_the_guest": {"stacking": "cubic", "neighbours_ang": "12 Cu at 2.528", "bader_charge_e": 0.0}, "neighbours_ang": "6 Cu at 2.562, 6 Cu at 2.572", "move_off_the_site_ang": 0.0, "bader_charge_e": -0.38, "segregation_on_the_coarser_mesh_eV": 0.002}}, {"height_ang": -12.39, "role": "the reference", "stands_at_eV": 0.0, "r2SCAN": {"without_the_guest": {"stacking": "cubic", "neighbours_ang": "12 Cu at 2.528", "bader_charge_e": 0.0}, "neighbours_ang": "6 Cu at 2.561, 6 Cu at 2.573", "move_off_the_site_ang": 0.0, "bader_charge_e": -0.38}}], "change_in_the_fault's_energy_for_each_percent_of_those_sites_mJ_per_m2": {"about": "It's an estimate for dilute guests spread at random, with no segregation. One part sums the energies on the 5 atomic planes of Cu nearest the fault, and is uncertain by about 0.7, from the reference alone. The other is from the fault's own stress, as each per cent changes the lattice by +0.15%, taken as alike along all axes.", "r2SCAN": -13.2, "its_parts": {"from_the_sites": -13.6, "from_the_lattice": 0.5}}, "relaxation_volume_at_the_reference_from_the_cell's_pressure_r2SCAN_ang3": 5.1, "clean_fault_r2SCAN": {"energy_mJ_per_m2": 52.7, "expansion_along_the_normal_ang": 0.01, "volume_for_each_site_ang3": 11.43}, "perfect_crystal_r2SCAN": {"space_group": "Fm-3m (225)", "unstrained_cell_to_which_the_indices_refer": {"a_ang": 3.576, "b_ang": 3.576, "c_ang": 3.576, "alpha": 90.0, "beta": 90.0, "gamma": 90.0}, "bulk_modulus_at_fixed_shape_and_sites_GPa": 162}, "structures_r2SCAN": {"about": "The atoms are those nearest the guest, in Å from it, with z along the fault's normal.", "cell_ang": [[7.585, -4.379, 0.0], [0.0, 8.759, 0.0], [0.0, 0.0, 26.848]], "at_a_height_of_0.0_ang": ["As 0.000 0.000 0.000", "Cu 1.280 2.217 0.000", "Cu 2.560 0.000 0.000", "Cu -1.280 -2.217 0.000", "Cu 1.280 -2.217 0.000", "Cu -2.560 0.000 0.000", "Cu -1.280 2.217 0.000", "Cu -1.281 -0.739 -2.106", "Cu 0.000 1.479 -2.106", "Cu -1.281 0.739 2.106", "Cu 1.281 -0.739 -2.106", "Cu 0.000 -1.479 2.106", "Cu 1.281 0.739 2.106", "Cu -2.541 -1.467 2.091", "Cu 2.541 1.467 -2.091", "Cu 2.541 -1.467 2.091", "Cu 0.000 -2.934 -2.091", "Cu 0.000 2.934 2.091", "Cu -2.541 1.467 -2.091", "Cu 0.000 0.000 -4.154", "Cu 0.000 0.000 4.154", "Cu 3.793 2.190 0.000", "Cu 0.000 4.379 0.000", "Cu 3.793 -2.190 0.000", "Cu -1.265 3.651 -2.077", "Cu -2.529 2.922 2.077", "Cu 2.529 -2.922 -2.077", "Cu 1.265 -3.651 2.077"], "at_the_reference": ["As 0.000 0.000 0.000", "Cu 1.281 2.218 0.000", "Cu 2.561 0.000 0.000", "Cu -1.281 -2.218 0.000", "Cu 1.281 -2.218 0.000", "Cu -2.561 0.000 0.000", "Cu -1.281 2.218 0.000", "Cu 1.282 0.740 -2.104", "Cu 0.000 -1.480 -2.104", "Cu -1.282 0.740 -2.104", "Cu -1.282 -0.740 2.104", "Cu 1.282 -0.740 2.104", "Cu 0.000 1.480 2.104", "Cu 2.540 1.467 2.088", "Cu -2.540 -1.467 -2.088", "Cu 0.000 -2.933 2.088", "Cu 2.540 -1.467 -2.088", "Cu -2.540 1.467 2.088", "Cu 0.000 2.933 -2.088", "Cu 3.793 2.190 0.000", "Cu 0.000 -4.379 0.000", "Cu -3.793 2.190 0.000", "Cu 1.265 -3.651 -2.075", "Cu -2.530 2.922 -2.075", "Cu 2.530 -2.922 2.076", "Cu -1.265 3.651 2.076", "Cu 1.265 0.730 4.151", "Cu -1.265 -0.730 -4.151", "Cu 0.000 -1.460 4.151", "Cu 1.265 -0.730 -4.151"]}, "run_times": ["r²SCAN relaxation of the perfect crystal, in the DFT code (1 atoms): 12 s on 8 vCPUs (AMD EPYC).", "r²SCAN relaxation of a fault, with single points of it and of the perfect crystal, in the DFT code (13 atoms): 270 s on 16 vCPUs (AMD EPYC).", "a search of a guest's sites and forms on the learned potential PET-MAD (156 atoms): 77 s on 16 vCPUs (AMD EPYC).", "r²SCAN runs of the wide cell without a guest, in the DFT code, 2 runs (156 atoms): 89 to 492 s each on 16 vCPUs (AMD EPYC, Intel Xeon).", "r²SCAN relaxation and single point of a guest at one site, in the DFT code, 5 runs (156 atoms): 1,654 to 2,140 s each on 16 vCPUs (AMD EPYC, Intel Xeon, Intel Xeon 6975P-C).", "PBEsol search for the perfect crystal's volume, in the DFT code (1 atoms): 4 s on 8 vCPUs (AMD EPYC).", "PBEsol single points on r²SCAN's structures, in the DFT code, 3 runs (156 atoms): 795 to 1,152 s each on 16 vCPUs (AMD EPYC 9R45, Intel Xeon, Intel Xeon 6975P-C).", "RPBE search for the perfect crystal's volume, in the DFT code (1 atoms): 6 s on 8 vCPUs (AMD EPYC).", "RPBE single points on r²SCAN's structures, in the DFT code, 3 runs (156 atoms): 444 to 705 s each on 16 vCPUs (AMD EPYC, AMD EPYC 9755, Intel Xeon)."]}